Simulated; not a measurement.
{"series": "Permittivity and gap: rutile TiO₂ with 2 La for Ti in 16 formula units, made neutral, in the lowest arrangement found, stress-free", "what_changes": "what makes it neutral", "about": "These values are gathered from the members' own records, and the series may have further members that aren't given here. A pair of members is compared in the methods that have both. The methods disagree on it if two put it in opposite orders, each by more than any stated margin, and it's otherwise too close to tell if one is within that margin. Signs are counted likewise. A percentage is null where the mean size is within the margin. Agreement between methods doesn't show that they're right.", "quantities": [{"quantity": "1000 over the mean static permittivity", "methods_and_checks": ["DFT in VASP at 0 K, in small ordered cells, from structures that the learned potential PET-MAD proposed. Each functional has its own relaxations. A ferroelectric cell's permittivity is that of one frozen domain. So a dopant or strain that makes it more polar can lower it here, and yet raise it at room temperature, by bringing the Curie point nearer. No such permittivity has a check against measurements. Of the checks against measurements that bear on such cells, r²SCAN+rVV10 passed 1 and missed 3, as the members' records say. It missed the check of changes with doping and alloying. A doped cell is one arrangement in one shape of cell, either of which can decide the sign of a change. Undoped rutile TiO₂ is much too soft here. Its permittivity in r²SCAN+rVV10 is about 270 along a and 440 along c, against a measured 90 and 167 at room temperature, and 115 and 251 at 4 K (Samara and Peercy). So it probably turns polar too readily with strain or dopants. In PBEsol even the stress-free crystal distorts, by its vibration at (½, ½, ¼), which the real one doesn't."], "members": [{"member": "1 O vacancy", "note": "As the cell repeats, its added La atoms form endless rows of sites under 4.7 Å apart, with the arrangement that is lowest in PBEsol. By formal charges, its ions' shifts give a polarisation in µC/cm² of 23.5 in r²SCAN+rVV10, 6.8 in PBEsol and 23.2 in the LDA. The rutile cell ends in another form in PBEsol than in r²SCAN+rVV10 and the LDA, so their values are for different structures, in which some distances differ by about 1.1 Å or more, even at one volume. Its own record lists a doubt.", "r²SCAN+rVV10": 19.4, "LDA": 19.7}, {"member": "1 W for Ti", "note": "As the cell repeats, its added La and W atoms form endless rows of sites under 4.7 Å apart, with the arrangement that is lowest in r²SCAN+rVV10 and the LDA. By formal charges, its ions' shifts give a polarisation in µC/cm² of 6.2 in r²SCAN+rVV10, 37.5 in PBEsol and 3.9 in the LDA. The rutile cell ends in another form in PBEsol than in r²SCAN+rVV10 and the LDA, so their values are for different structures, in which some distances differ by about 1.4 Å or more, even at one volume. Its own record lists a doubt.", "r²SCAN+rVV10": 12.3, "PBEsol": 18.1, "LDA": 12.7}]}, {"quantity": "the permittivity between fields of ±1 MV/cm along the most polarisable axis", "methods_and_checks": ["DFT in VASP at 0 K, in small ordered cells, from structures that the learned potential PET-MAD proposed. Each functional has its own relaxations. Of the checks against measurements that bear on such cells, r²SCAN+rVV10 passed none and missed 1, as the members' records say. A doped cell is one arrangement in one shape of cell, either of which can decide the sign of a change."], "members": [{"member": "1 O vacancy", "note": "As the cell repeats, its added La atoms form endless rows of sites under 4.7 Å apart, with the arrangement that is lowest in PBEsol. The rutile cell ends in another form in PBEsol than in r²SCAN+rVV10 and the LDA, so their values are for different structures, in which some distances differ by about 1.1 Å or more, even at one volume. Its own record lists a doubt.", "r²SCAN+rVV10": 54.8, "PBEsol": 130.0, "LDA": 51.9}, {"member": "1 W for Ti", "note": "As the cell repeats, its added La and W atoms form endless rows of sites under 4.7 Å apart, with the arrangement that is lowest in r²SCAN+rVV10 and the LDA. The rutile cell ends in another form in PBEsol than in r²SCAN+rVV10 and the LDA, so their values are for different structures, in which some distances differ by about 1.4 Å or more, even at one volume. Its own record lists a doubt.", "r²SCAN+rVV10": 87.4, "PBEsol": 57.2, "LDA": 86.1}], "agreement": {"margin": 1.7, "all methods": {"on_each_member's_sign": {"agree": 2, "disagree": 0}, "on_each_pair's_order": {"agree": 0, "disagree": 1}}, "PBEsol against r²SCAN+rVV10": {"on_each_member's_sign": {"agree": 2, "disagree": 0}, "on_each_pair's_order": {"agree": 0, "disagree": 1}, "mean_difference": 22.5, "mean_absolute_difference_as_percent_of_the_mean_size": 74.1, "mean_absolute_difference_in_changes_between_members_as_percent_of_their_mean_size": 323.3}, "LDA against r²SCAN+rVV10": {"on_each_member's_sign": {"agree": 2, "disagree": 0}, "on_each_pair's_order": {"agree": 1, "disagree": 0}, "mean_difference": -2.1, "mean_absolute_difference_as_percent_of_the_mean_size": 3.0, "mean_absolute_difference_in_changes_between_members_as_percent_of_their_mean_size": 4.9}}}, {"quantity": "the gap, in eV", "methods_and_checks": ["DFT in VASP at 0 K, in small ordered cells, from structures that the learned potential PET-MAD proposed. Each functional has its own relaxations, but for the hybrids and any G₀W₀, which are on the r²SCAN+rVV10 structures. Of the checks against measurements that bear on such cells, HSE06 passed 1 and missed none, as the members' records say. A doped cell is one arrangement in one shape of cell, either of which can decide the sign of a change."], "members": [{"member": "1 O vacancy", "note": "As the cell repeats, its added La atoms form endless rows of sites under 4.7 Å apart, with the arrangement that is lowest in PBEsol. The rutile cell ends in another form in PBEsol than in r²SCAN+rVV10 and the LDA, so their values are for different structures, in which some distances differ by about 1.1 Å or more, even at one volume. Its own record lists a doubt.", "r²SCAN+rVV10": 2.7, "PBEsol": 2.21, "LDA": 2.28, "HSE06": 3.89, "dielectric-dependent hybrid": 3.73}, {"member": "1 W for Ti", "note": "As the cell repeats, its added La and W atoms form endless rows of sites under 4.7 Å apart, with the arrangement that is lowest in r²SCAN+rVV10 and the LDA. The rutile cell ends in another form in PBEsol than in r²SCAN+rVV10 and the LDA, so their values are for different structures, in which some distances differ by about 1.4 Å or more, even at one volume. Its own record lists a doubt.", "r²SCAN+rVV10": 2.43, "PBEsol": 2.26, "LDA": 2.01, "HSE06": 3.52, "dielectric-dependent hybrid": 3.39}], "agreement": {"margin": 0.02, "all methods": {"on_each_member's_sign": {"agree": 2, "disagree": 0}, "on_each_pair's_order": {"agree": 0, "disagree": 1}}, "PBEsol against r²SCAN+rVV10": {"on_each_member's_sign": {"agree": 2, "disagree": 0}, "on_each_pair's_order": {"agree": 0, "disagree": 1}, "mean_difference": -0.33, "mean_absolute_difference_as_percent_of_the_mean_size": 12.9, "mean_absolute_difference_in_changes_between_members_as_percent_of_their_mean_size": 118.5}, "LDA against r²SCAN+rVV10": {"on_each_member's_sign": {"agree": 2, "disagree": 0}, "on_each_pair's_order": {"agree": 1, "disagree": 0}, "mean_difference": -0.42, "mean_absolute_difference_as_percent_of_the_mean_size": 16.4, "mean_absolute_difference_in_changes_between_members_as_percent_of_their_mean_size": 0.0}, "HSE06 against r²SCAN+rVV10": {"on_each_member's_sign": {"agree": 2, "disagree": 0}, "on_each_pair's_order": {"agree": 1, "disagree": 0}, "mean_difference": 1.14, "mean_absolute_difference_as_percent_of_the_mean_size": 44.4, "mean_absolute_difference_in_changes_between_members_as_percent_of_their_mean_size": 37.0}, "dielectric-dependent hybrid against r²SCAN+rVV10": {"on_each_member's_sign": {"agree": 2, "disagree": 0}, "on_each_pair's_order": {"agree": 1, "disagree": 0}, "mean_difference": 0.995, "mean_absolute_difference_as_percent_of_the_mean_size": 38.8, "mean_absolute_difference_in_changes_between_members_as_percent_of_their_mean_size": 25.9}}}]}